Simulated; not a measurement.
{"material": "amorphous H₄₀N₃₀B₂₀Si₁₀ at 1.727 g/cm³", "nominal_atomic_percent": {"B": 20.0, "H": 40.0, "N": 30.0, "Si": 10.0}, "how_its_cells_were_made": "Learned potentials (NEPs) cooled 6 melts of about 140 atoms (starting temperature 3100 to 3900 K) at 6.7 to 33 K/ps, at the stated density. Of several coolings of each, the amorphous one of lowest energy was annealed by the learned potential PET-MAD. The amorphous ones were 6 from the NEP fitted to PBEsol. VASP, in r²SCAN+rVV10 without spin, then relaxed each glass's atoms at 0 K. Springs hindered gas molecules from forming while it was hot. The density is an input. So fast a quench leaves far more dangling bonds than a real film has, and the composition may really crystallise or unmix.", "cell": "Number 1 of 5. One cell's values scatter about the glass's.", "atoms_in_the_cell": {"B": 28, "H": 56, "N": 42, "Si": 14}, "structure": {"method": "A learned potential's quench, last relaxed in r²SCAN+rVV10 by our DFT code.", "cubic_cell_side_angstrom": 10.883, "positions_angstrom": {"B": [[5.11, 2.56, 4.78], [4.86, 2.27, 2.24], [1.81, 10.48, 10.28], [8.47, 9.69, 6.13], [2.65, 7.93, 6.03], [0.72, 6.77, 9.48], [10.53, 4.7, 10.3], [6.28, 10.24, 5.14], [0.26, 1.52, 0.23], [3.37, 3.6, 6.36], [8.63, 4.73, 0.92], [6.59, 10.78, 0.05], [3.09, 3.36, 9.12], [9.57, 2.49, 10.82], [9.99, 10.52, 8.03], [9.84, 6.89, 0.39], [8.34, 10.08, 3.69], [3.12, 3.44, 0.89], [7.18, 2.07, 3.21], [2.51, 7.71, 0.66], [2.44, 5.45, 10.44], [5.93, 8.32, 0.47], [10.31, 8.81, 4.62], [9.63, 5.13, 5.24], [8.45, 9.21, 8.77], [2.92, 9.96, 1.62], [9.17, 0.94, 2.06], [10.44, 8.85, 10.04]], "H": [[10.01, 6.28, 3.55], [4.84, 7.11, 5.47], [6.81, 10.28, 7.19], [5.18, 2.65, 6.88], [1.28, 1.97, 6.37], [9.42, 0.67, 7.82], [0.5, 10.34, 1.5], [4.15, 6.03, 2.74], [8.01, 6.68, 1.38], [0.27, 10.51, 7.7], [8.39, 4.5, 8.66], [7.15, 7.23, 5.1], [10.77, 2.29, 10.12], [2.01, 10.63, 9.11], [6.99, 1.67, 5.26], [10.12, 1.54, 5.2], [5.01, 5.53, 10.55], [0.87, 8.6, 8.43], [3.22, 8.41, 8.02], [7.14, 3.24, 4.98], [4.84, 10.56, 7.9], [1.19, 2.06, 0.77], [6.64, 1.93, 1.23], [9.79, 8.52, 7.23], [5.3, 8.83, 9.44], [6.82, 6.09, 9.11], [7.45, 9.88, 8.83], [0.24, 4.14, 6.26], [8.29, 8.08, 9.16], [6.06, 7.39, 1.22], [6.1, 5.29, 6.22], [6.61, 7.51, 7.1], [10.87, 8.34, 5.58], [3.4, 1.43, 8.42], [8.79, 2.15, 9.94], [6.75, 5.66, 3.34], [0.93, 10.73, 5.24], [2.97, 0.51, 6.65], [0.29, 4.12, 9.47], [7.27, 9.49, 1.46], [7.58, 2.57, 7.47], [6.38, 10.43, 3.02], [5.91, 1.28, 9.65], [1.05, 9.6, 10.56], [7.81, 7.79, 2.9], [9.98, 2.97, 7.58], [9.37, 10.69, 10.17], [4.94, 8.36, 3.42], [1.13, 1.63, 2.87], [7.68, 5.0, 5.93], [0.73, 0.6, 10.36], [7.64, 4.23, 1.38], [2.68, 8.21, 10.49], [9.18, 2.23, 3.73], [3.66, 0.55, 2.98], [7.65, 0.45, 0.04]], "N": [[0.11, 4.84, 5.53], [9.15, 9.3, 7.35], [9.27, 6.03, 4.19], [6.64, 2.4, 4.63], [4.34, 2.52, 3.6], [3.54, 10.45, 2.81], [9.67, 9.99, 9.49], [0.04, 8.61, 3.33], [1.98, 6.11, 9.21], [4.02, 2.31, 1.05], [1.67, 6.26, 3.54], [2.47, 6.28, 0.76], [2.89, 10.7, 0.37], [2.6, 3.98, 2.16], [9.62, 3.97, 0.23], [3.13, 8.79, 7.08], [5.33, 8.06, 10.1], [4.57, 2.8, 6.09], [9.86, 1.4, 0.93], [2.98, 4.02, 7.74], [9.05, 10.41, 2.45], [2.28, 6.54, 6.34], [2.88, 4.07, 10.44], [0.29, 8.05, 9.06], [8.54, 1.9, 3.02], [9.06, 9.5, 4.82], [4.51, 6.32, 8.02], [6.24, 1.98, 2.15], [7.18, 10.29, 6.25], [8.56, 4.49, 6.0], [3.41, 1.97, 9.27], [1.45, 1.98, 3.77], [6.93, 10.3, 3.86], [8.79, 6.16, 1.02], [10.68, 6.11, 10.39], [2.63, 8.54, 4.69], [2.41, 8.55, 1.83], [6.48, 9.59, 0.82], [10.1, 8.33, 0.51], [5.52, 0.54, 10.24], [4.85, 10.17, 5.29], [2.7, 4.09, 5.13]], "Si": [[3.93, 10.28, 6.77], [5.43, 6.45, 9.48], [5.54, 6.59, 6.66], [2.71, 3.13, 3.67], [7.72, 6.67, 3.85], [0.71, 1.3, 5.18], [2.77, 5.66, 2.33], [1.65, 5.48, 5.11], [10.35, 9.39, 1.87], [8.65, 3.61, 7.5], [1.66, 8.0, 3.36], [4.02, 9.34, 4.02], [3.94, 1.09, 10.7], [2.88, 5.78, 7.81]]}}, "density": {"method": "It's an input.", "g_per_cm3": 1.73}, "pressure": {"method": "The static pressure at that density, in r²SCAN+rVV10 by our DFT code.", "known_error": "It was within 1.5 GPa of VASP's in 19 films. It depends on the quench, and isn't a prediction of a deposited film's stress.", "gpa": 0.2}, "thermal_conductivity": {"method": "Calculated by the harmonic theory of Allen and Feldman, in r²SCAN+rVV10 without spin, by our plane-wave PAW DFT code. That relaxed the cell's atoms again at its volume, to 0.003 eV/Å, and found its force constants by perturbation theory, at 500 eV and the k-point (¼, ¼, ¼). They were interpolated to 4×4×4 wavevectors, with the long-ranged forces of the Born charges. A mode's diffusivity sums its couplings to the others by the heat flux, and we gave that sum's delta function a Gaussian's standard deviation of 2 meV, which is four spacings of the lower half of the modes. The modes have Bose–Einstein statistics, and the structure is frozen at every temperature. Anharmonicity, the long free paths of sound waves, any electrons' heat and a film's interfaces are left out.", "known_error": "It failed its check, and can read far too low. For 17 films of silicon nitride, silicon and carbon at room temperature, it gave a median 0.7 of the measured value, and 0.4 to 1.0 for eight in ten. It told them apart no better than one constant does. Hydrogenated silicon came out at a third of the measured value, and a bulk diamond-like carbon at under a tenth. Three carbon films read 0.8 to 1.5 at room temperature, and 0.4 to 0.9 at 100 K.", "at_300_k_w_per_m_k": 0.674, "along_x_y_and_z_at_300_k_w_per_m_k": [0.569, 0.674, 0.78], "by_temperature_w_per_m_k": {"100 K": 0.306, "150 K": 0.434, "200 K": 0.532, "250 K": 0.611, "300 K": 0.674, "400 K": 0.77, "500 K": 0.835, "600 K": 0.88}}, "dielectric_response": {"method": "Perturbation theory in r²SCAN+rVV10 by our DFT code, on a shifted 2×2×2 mesh, with the ions' part from the harmonic modes at Γ. One soft mode can dominate that part in a cell.", "known_error": "These weren't checked against measurements, and defect levels in a quenched cell's gap can inflate them. In 16 cells the electronic constant was a median 7% above that of a method in VASP, and the static one 11%.", "electronic_dielectric_constant": 3.17, "static_dielectric_constant": 4.91, "mean_born_charges_e": {"B": 1.77, "H": -0.12, "N": -1.9, "Si": 2.62}}, "notes_on_the_results": {"remarks": ["At this density 1 of the 6 melts ended with a large hole, or with no network that runs through the cell in all three directions, and is left out.", "The cells together hold free molecules, which a real film might lose: 1 H6B2N2."]}, "run_times": ["r²SCAN+rVV10 relaxation, perturbation theory with a field and Allen–Feldman sums in our DFT code (140 atoms): 958 s on 16 vCPUs (AMD EPYC)."]}